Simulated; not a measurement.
{"formula": "SrTa2O6", "space_group": "Pnma", "property": "the gap in a hybrid that is tuned to an exact condition in this crystal", "method": {"name": "an optimally tuned hybrid, starting from the crystal as relaxed in r²SCAN", "program": "Our DFT code; Quantum ESPRESSO 7.5 and the patched development version 8.0dev_s227 for the tuning; Wannier90 4.0.3", "run_in": "an optimally tuned hybrid with spin–orbit coupling", "in_general": "It is a PBE-based variant of Wing et al.'s hybrid (arXiv:2012.03278). Exact exchange has a share 1/ε∞ at long range. At short range it is tuned until removing an electron from a valence Wannier function costs its level's depth. Elements beyond Ni bring spin–orbit coupling. On 16 simple solids' measured cells, ours missed measured gaps by 0.13 eV on average, 0.4 at worst, allowing for omitted zero-point motion. Quantum ESPRESSO gives the energies, Wannier90 the function, pydefect the images' term and our DFT code the bands. Our own scripts find the share and the function's level and spread, and take spin–orbit coupling and off-mesh edges from a simpler hybrid.", "caveats": ["With r²SCAN's permittivity in place of a hybrid's, this version's gaps lay 0.1 eV under the published method's on average in 16 solids, and 0.3 eV under at most."]}, "notes": ["The crystal as relaxed in r²SCAN was calculated, with no atom moved, in a hybrid based on PBE whose share of exact exchange changes smoothly with the distance between electrons, from one value to another, and is half-way at 1.3 Å. That distance, set by a range parameter of 0.2 per bohr, is held fixed. Quantum ESPRESSO and Wannier90 tuned the share, and our DFT code gave the bands.", "The share at short range was tuned on a Wannier function of the topmost isolated valence bands (18 per formula unit), the one whose mean level was highest in a first trial. Its centre is at O, and its spread is 1.11 Å².", "None of the solids behind this hybrid's stated error has an element beyond Ba, so its error here may be larger."], "values": {"band_gap_by_the_optimally_tuned_hybrid_in_eV": 5.45, "excess_of_the_least_direct_gap_over_the_band_gap_by_the_optimally_tuned_hybrid_in_eV": 0, "tuned_share_of_exact_exchange_at_short_range_in_%": 24.3, "spread_of_the_Wannier_function_that_it's_tuned_on_in_Å²": 1.11}, "structure": {"cell": {"a": 11.044, "b": 7.638, "c": 5.625}, "sites": [["Sr", "4c", 0.0394, 0.25, 0.0378], ["Ta", "8d", 0.1426, 0.5043, 0.5354], ["O", "4c", 0.1461, 0.25, 0.4695], ["O", "4c", 0.3702, 0.25, 0.1384], ["O", "8d", 0.0242, 0.5337, 0.2819], ["O", "8d", 0.2134, 0.0489, 0.859]], "relaxed_in": "r²SCAN", "starting_structure": "a measured one from the Crystallography Open Database"}, "notes_on_the_results": {"notes": ["At long range the share is 22.4%, the inverse of the electronic permittivity, which by perturbation theory in r²SCAN is 4.47, the mean of the principal values 4.07, 4.47 and 4.87.", "In exact theory, taking an electron out of the highest filled level costs just that level's depth. A solid's bands are too spread out to show whether a hybrid obeys this, so it is asked of the function. In a cell of 72 atoms, with 0.46 eV added for the hole's periodic images, taking the electron out cost 0.01 eV more than the depth at a share of 24%, and 0.19 eV less than the depth at a share of 29%. A straight line through those gives the tuned share, 24.3%. An error of a tenth in the images' term would move that by 1.2 points.", "Band gap in the tuned hybrid, with spin–orbit coupling: 5.45 eV, direct, at Γ. Without the coupling the band gap is 5.47 eV. The change that the coupling makes was found on a coarser k-mesh."]}, "run_times": {"this_calculation": ["Our DFT code, r²SCAN DFPT permittivity and Born charges with their ground state (36 atoms, 24 k-points, further k-points of its own for the field's response): 36 s on 16 vCPUs (AMD EPYC).", "pydefect, image-charge correction: 3 s on 4 vCPUs (AMD EPYC).", "Our DFT code, PBE-based global hybrid single point with band energies, 2 runs (36 atoms, bands at 6 k-points): 1.9 min (12 k-points) and 7.6 min (18 k-points) on 16 vCPUs.", "Our DFT code, range-separated hybrid single point, 2 runs (36 atoms): 44 s (12 k-points) and 2.0 min (18 k-points) on 16 vCPUs.", "Our DFT code, r²SCAN+SOC single point with band energies (36 atoms, 18 k-points, with a search for the band edges over many further k-points): 27 s on 16 vCPUs (AMD EPYC).", "Our DFT code, PBE-based global hybrid+SOC single point (36 atoms, 12 k-points): 12 min on 32 vCPUs (Intel Xeon)."]}}